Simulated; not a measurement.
{"formula": "Li2C2", "space_group": "Immm", "property": "relaxed structure and formation energy", "method": {"name": "r²SCAN", "program": "dft", "known_error": "On alloys and other crystals with few anions or none in our tests, it missed measured formation enthalpies by 0.05 eV per atom and volumes by 1.5% on average. Its competing phases and elements may have used one too. Put on one zero, their energies agreed within 0.13 meV per atom in nine of ten, but about one magnetic run in fifty ended in another state."}, "notes": ["A learned potential took the relaxation's first steps, and DFT finished it. No distortion of lower symmetry was looked for, except any that an order of spins or orbitals brings, so the crystal may be unstable against one.", "The hull is built from a list of measured and predicted phases of these elements, in the same method. Most of those were relaxed by a learned potential and then loosely by DFT, which in a few left the potential's cell as it was.", "The formation energy is relative to bcc Li and graphite.", "Our list of phases has no other structure of this formula, so none was compared.", "The gap in r²SCAN is typically 20 to 30% too narrow, by our tests."], "structure": {"cell": {"a": 3.611, "b": 4.822, "c": 5.358}, "sites": [["Li", "4i", 0, 0, 0.2387], ["C", "4g", 0, 0.3705, 0]], "relaxed_in": "r²SCAN", "before_relaxation": {"source": "a measured one from the Crystallography Open Database", "space_group": "Immm", "cell": {"a": 3.652, "b": 4.831, "c": 5.434}, "sites": [["Li", "4i", 0, 0, 0.236], ["C", "4g", 0, 0.3731, 0]]}}, "values": {"formation_energy_eV_per_atom": -0.078, "energy_above_hull_meV_per_atom": 11, "cohesive_energy_eV_per_atom": 4.67, "band_gap_eV": 3.76, "gap_is_direct": false, "least_direct_gap_eV": 3.98, "density_g_per_cm3": 1.35, "volume_Å3_per_atom": 11.66, "magnetic_order": "none", "dimensions_of_bonding": 3, "is_polar": false, "nearest_neighbours_Å": {"C–C": 1.25, "Li–C": 2.2}, "neighbours": {"Li": "6 C (2 at 2.20 and 4 at 2.37 Å)", "C": "1 C at 1.25 Å and 6 Li (2 at 2.20 and 4 at 2.37 Å)"}, "shortest_distances_of_other_pairs_Å": {"Li–Li": 2.56}, "lowest_mixture_of_other_formulas": [{"formula": "Li4C3", "space_group": "C2/m", "share_of_atoms": 0.856, "formation_energy_eV_per_atom": -0.101, "structure_is_from": "OQMD"}, {"formula": "LiC12", "space_group": "P6/mmm", "share_of_atoms": 0.144, "formation_energy_eV_per_atom": -0.017, "structure_is_from": "the Materials Project"}], "energy_above_that_mixture_meV_per_atom": 11}, "measured": ["Measured at an unlisted temperature: a = 3.652 Å, b = 4.831 Å and c = 5.434 Å (Ruschewitz and Pöttgen, Zeitschrift für anorganische und allgemeine Chemie 625, 1599, 1999; COD 1521871). The relaxed volume is 2.7% smaller. In the measured cell, the relaxed fractional coordinates put every atom within 0.02 Å of its measured place.", "The measured enthalpy of formation is −0.154 ± 0.022 eV per atom, at 298 K, from the heat of hydrolysis, taken here to be of the form with space group Immm (assessed by Furukawa et al., NBS Report 6645, 1960).", "The measured bulk modulus is 39 GPa, at room temperature, by x-ray diffraction under pressure, on a powder (Efthimiopoulos et al., arXiv:1604.07715, 2016).", "The measured highest Raman-active phonon that isn't an LO mode is 1872 cm⁻¹, at room temperature, by Raman scattering, on a powder (Konar, thesis, 2012).", "A measured enthalpy of formation is usually for about 298 K, and from the elements in their standard states. It includes zero-point motion and the heat that the compound and its elements take up from 0 K, which a calculated formation energy leaves out.", "Measured: density 1.3 g/cm³ (orthorhombic).", "Measured: density 1.31 g/cm³ (orthorhombic, X-ray).", "Measured: formation enthalpy -59.4 kJ/mol (298 K).", "Measured: formation enthalpy -59.4 kJ/mol (give or take 0.022, at 298 K, from the heat of hydrolysis).", "Measured: volume 11.99 Å³/atom (diffraction)."], "notes_on_the_results": {"notes": ["Through its 6 C, Li shares a face with 1 Li, edges with 9 Li, and corners with 8 Li (Li–C–Li 124°).", "The relaxed crystal is itself among the listed phases, one from the Materials Project, and the Materials Project or the COD lists a sample in its space group.", "No moments survive from a start with parallel spins.", "The band gap is indirect, from the zone-boundary point k = (0.5, 0.5, 0.5) to Γ. The least direct gap lies at Γ. Here k is in the reciprocal axes of the conventional cell."]}, "run_times": {"relaxation_and_ground_state": ["r²SCAN single point, 2 runs (4 atoms): 5 s (256 k-points, spin-polarised) and 6 s (768 k-points) on 4 vCPUs (AMD EPYC).", "r²SCAN relaxation (4 atoms, 256 k-points, 6 steps): 6 s on 4 vCPUs (AMD EPYC).", "r²SCAN single point with band energies, 2 runs (4 atoms, 256 k-points): 4 s (bands at 8 k-points) and 6 s (bands at 195 k-points) on 4 vCPUs (AMD EPYC).", "Together these used 1.8 vCPU-minutes."]}}